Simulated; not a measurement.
{"material": "ScCo2Si2", "space_group": "I4/mmm (139)", "method": "Plane-wave PAW DFT in our DFT code, on a perfect, fully ordered crystal, which may really be disordered, or stable only at another pressure or temperature. The main method, r²SCAN, relaxed it at 0 K within its space group, and searched its primitive cell for a lower electronic or magnetic state. Its Fermi surface is in r²SCAN, PBEsol, LAK (the meta-GGA of Lebeda, Aschebrock and Kümmel) and HSE06, all from that structure and any moments, with no further search. Spin–orbit coupling is left out unless it's named. The interpolated bands were cut into sheets at a row of energies, for a thermal mean at 295 K, and Chambers's formula was summed over the electrons' semiclassical orbits on them, without magnetic breakdown. Except in any section on phonons, the scattering isn't calculated. Every state is assumed to have either the same mean free path λ or the same relaxation time, whose size then cancels from the weak-field Hall coefficient.", "definitions": "The Hall tensor R is that of E = (R B) × J, and is negative for electrons. Its mean is a third of its trace. The Hall density is 1/|eR|, from that mean, and counts the carriers only for a single round pocket. ρλ is the resistivity times an equal path, and its mean is that of the mean conductivity. The Hall mobility is the size of the mean R over the mean resistivity, so in an anisotropic metal it mixes directions. It's left out where the anisotropy is extreme, or puts it above the mobility for every choice of axes. The ballistic conductance is per area of the named plane. x lies along a, y in the plane of a and b, and z at right angles to both.", "tests": "Our tests, as shares of a Hall tensor's largest component (or of 0.5e-10 m³/C, if that is more), for assumed scattering: in the main method, finer meshes and sheets moved about 4,000 metals' tensors at 0 K by a median 0.3%, about one in 100 by over 10%, and the worst by 56%. Our own sum over the triangles stands in for the orbits where the usual sheets failed, where ρλ differs over tenfold between directions, or where the tensors at 0 and 295 K lie very far apart. In PBEsol, VASP with BoltzTraP2 repeated 131 cells of up to 8 atoms within a median 2.5% for equal paths and 5% for equal times, though a tenth were over about 20% off, and the worst 73%. The finer settings moved the mean transverse magnetoresistance at 100 T nm by a median 0.3% of itself and up to 20%, where it's over 0.001%. HSE06's k-mesh is twice as coarse as the others', and neither it nor the phonons' meshes were tested.", "lab_check": "Our Hall coefficients missed their lab check, which was fixed beforehand for equal paths. In 15 nonmagnetic compounds at room temperature, two of them silicides and none an aluminide, the main method's differed from the measured ones by a median 59%, with one sign wrong, and 5 of 14 elements' signs were wrong too. For equal times the compounds' differed by 57%, with no sign wrong. With the phonons' own scattering they differed by 39%, with no sign wrong, in the 14 that gave a value. Most of the measurements are of films or were read off figures, and three doubtful ones were left out. Other studies of three of our worst misses, which we looked for only afterwards, differ from those used by up to tenfold and lie nearer to ours, so these figures may overstate our errors up to twofold.", "series": ["Crystals in I4/mmm with 2 Co, 2 Si and 1 X in the primitive cell: Hall coefficients", "Crystals in I4/mmm with 1 Sc, 2 Si and 2 X in the primitive cell: Hall coefficients"], "doubts": ["Some of these results are doubtful; see the notes after them."], "with_the_phonons'_scattering": {"method": "The linearised Boltzmann equation was solved at 295 K, at each functional's own 0 K lattice and without spin–orbit coupling, with harmonic phonons and their couplings from density-functional perturbation theory. It leaves out thermal expansion, anharmonicity, defects and all other scattering. The mean free path is ρλ over the resistivity, averaged over three axes.", "by_method": {"r²SCAN": {"Hall_coefficient_1e-10_m3_C": {"field along a": 4.62, "field along c": 3.16, "mean": 4.13}, "resistivity_uohm_cm": {"along a": 18.8, "along c": 9.02, "mean": 13.8}, "mean_free_path_nm": 10.2, "Hall_mobility_cm2_V_s": 30.0, "cell_lengths_A": [3.746, 3.746, 9.54]}}, "the_resistivity's_lab_check": "This method missed its lab check. At room temperature the main method differed from the measured phonon-limited resistivities of 10 compounds by a factor of 1.6 on average (7 too low). Studies of one compound can differ by 70%. It differed from 16 less certain values, most of which include defects' resistance, by a factor of 1.9 on average (15 too low)."}, "Hall_coefficient_at_295_K_for_assumed_scattering_1e-10_m3_C": {"r²SCAN": {"equal_mean_free_paths": {"field along a": 3.68, "field along c": -0.238, "mean": 2.37}, "equal_relaxation_times": {"field along a": 5.26, "field along c": 3.69, "mean": 4.74}}, "PBEsol": {"equal_mean_free_paths": {"field along a": 3.46, "field along c": -1.04, "mean": 1.96}, "equal_relaxation_times": {"field along a": 5.47, "field along c": 4.36, "mean": 5.1}}, "LAK": {"equal_mean_free_paths": {"field along a": 3.69, "field along c": -0.445, "mean": 2.31}, "equal_relaxation_times": {"field along a": 4.89, "field along c": 2.6, "mean": 4.13}}, "HSE06": {"equal_mean_free_paths": {"field along a": 3.37, "field along c": 0.336, "mean": 2.36}, "equal_relaxation_times": {"field along a": 4.11, "field along c": 2.39, "mean": 3.54}}}, "its_mean_for_equal_paths": {"sign": "All 4 methods with a value have it positive, though they share that assumption.", "range_across_methods_1e-10_m3_C": 0.41, "as_percent_of_their_mean_size": 18.0}, "from_that_mean": {"r²SCAN": {"sign": "as of holes", "Hall_density_1e22_per_cm3": 2.63, "Hall_density_per_atom": 0.352, "Hall_mobility_for_each_nm_of_path_cm2_V_s": 1.64}, "PBEsol": {"sign": "as of holes", "Hall_density_1e22_per_cm3": 3.18, "Hall_density_per_atom": 0.426, "Hall_mobility_for_each_nm_of_path_cm2_V_s": 1.42}, "LAK": {"sign": "as of holes", "Hall_density_1e22_per_cm3": 2.7, "Hall_density_per_atom": 0.361, "Hall_mobility_for_each_nm_of_path_cm2_V_s": 1.58}, "HSE06": {"sign": "as of holes", "Hall_density_1e22_per_cm3": 2.65, "Hall_density_per_atom": 0.355, "Hall_mobility_for_each_nm_of_path_cm2_V_s": 1.58}}, "by_band_in_r²SCAN_for_equal_paths": {"about": "The bands near the Fermi level, upwards in energy, but for those with next to no part. Two that a screw axis sticks together on a face of the zone count as one.", "bands": [{"percent_of_the_conductivity": 35.5, "part_of_the_mean_Hall_coefficient_1e-10_m3_C": 1.46}, {"percent_of_the_conductivity": 64.5, "part_of_the_mean_Hall_coefficient_1e-10_m3_C": 0.931}, {"percent_of_the_conductivity": 0.0, "part_of_the_mean_Hall_coefficient_1e-10_m3_C": -0.014}]}, "magnetoresistance": {"about": "The rise of the resistivity in a field, in % and to no finer than 0.001, for equal paths. It depends only on the field times the path. A mean is over fields and currents along x, y and z. These values have no lab check.", "transverse_mean": {"r²SCAN": {"100 T nm": 0.36, "1000 T nm": 14.0}, "PBEsol": {"100 T nm": 0.54, "1000 T nm": 18.0}, "LAK": {"100 T nm": 0.3, "1000 T nm": 13.0}, "HSE06": {"100 T nm": 0.25, "1000 T nm": 11.0}}, "longitudinal_mean": {"r²SCAN": {"100 T nm": 0.16, "1000 T nm": 9.0}, "PBEsol": {"100 T nm": 0.21, "1000 T nm": 9.7}, "LAK": {"100 T nm": 0.15, "1000 T nm": 8.9}, "HSE06": {"100 T nm": 0.14, "1000 T nm": 8.8}}, "in_r²SCAN_at_100_T_nm": {"field along x": {"current along x": 0.17, "current along y": 0.46, "current along z": 0.2}, "field along y": {"current along x": 0.46, "current along y": 0.17, "current along z": 0.2}, "field along z": {"current along x": 0.41, "current along y": 0.41, "current along z": 0.14}}}, "Fermi_surface": {"r²SCAN": {"rho_lambda_1e-16_ohm_m2": {"along a": 17.8, "along c": 10.5, "mean": 14.4}, "mean_speed_1e5_m_s": 5.05, "ballistic_conductance_1e15_S_m2": {"(001)": 0.629, "(100)": 0.458, "(110)": 0.443, "(101)": 0.484, "(111)": 0.468}}, "PBEsol": {"rho_lambda_1e-16_ohm_m2": {"along a": 16.8, "along c": 10.3, "mean": 13.9}, "mean_speed_1e5_m_s": 4.39, "ballistic_conductance_1e15_S_m2": {"(001)": 0.643, "(100)": 0.482, "(110)": 0.467, "(101)": 0.507, "(111)": 0.492}}, "LAK": {"rho_lambda_1e-16_ohm_m2": {"along a": 18.2, "along c": 10.5, "mean": 14.6}, "mean_speed_1e5_m_s": 5.45, "ballistic_conductance_1e15_S_m2": {"(001)": 0.625, "(100)": 0.452, "(110)": 0.434, "(101)": 0.478, "(111)": 0.458}}, "HSE06": {"rho_lambda_1e-16_ohm_m2": {"along a": 19.8, "along c": 9.94, "mean": 14.9}, "mean_speed_1e5_m_s": 7.43, "ballistic_conductance_1e15_S_m2": {"(001)": 0.648, "(100)": 0.428, "(110)": 0.412, "(101)": 0.462, "(111)": 0.436}}}, "at_0_K": {"Hall_coefficient_1e-10_m3_C": {"r²SCAN": {"equal_mean_free_paths": {"field along a": 3.66, "field along c": -0.524, "mean": 2.27}, "equal_relaxation_times": {"field along a": 5.26, "field along c": 3.6, "mean": 4.71}}}, "largest_change_of_a_component_with_finer_meshes_and_sheets_in_r²SCAN": {"equal_mean_free_paths": {"1e-10_m3_C": 0.002, "percent_of_the_largest_component": 0.1}, "equal_relaxation_times": {"1e-10_m3_C": 0.003, "percent_of_the_largest_component": 0.1}}}, "copper_calculated_likewise": {"Hall_coefficient_at_295_K_1e-10_m3_C": {"with_the_phonons'_scattering": {"r²SCAN": -0.399, "PBEsol": -0.389, "RPBE": -0.477}, "equal_mean_free_paths": {"r²SCAN": -0.357, "PBEsol": -0.358, "LAK": -0.35, "HSE06": -0.375}, "equal_relaxation_times": {"r²SCAN": -0.452, "PBEsol": -0.453, "LAK": -0.444, "HSE06": -0.472}}, "transverse_magnetoresistance_at_100_T_nm_percent": {"r²SCAN": 0.027, "PBEsol": 0.027, "LAK": 0.027, "HSE06": 0.028}}, "structure_in_r²SCAN": {"conventional_cell": {"lengths_A": [3.7463, 3.7463, 9.5402], "angles_deg": [90.0, 90.0, 90.0]}, "primitive_vectors_A": [[-1.8732, 1.8732, 4.7701], [1.8732, -1.8732, 4.7701], [1.8732, 1.8732, -4.7701]], "fractional_sites": [["Sc", 0.0, 0.0, 0.0], ["Co", 0.75, 0.25, 0.5], ["Co", 0.25, 0.75, 0.5], ["Si", 0.6247, 0.6247, 0.0], ["Si", 0.3753, 0.3753, 0.0]]}, "notes_on_the_results": {"doubts": ["In HSE06 the program warned of a possible lower state, with a gap or unpaired spins, though true metals can get that warning too. None was searched for.", "For a field along at least one axis, the Hall coefficient's sign depends on the scattering."]}, "run_times": ["r²SCAN relaxation of the crystal, with a search for lower electronic states, in our DFT code (5 atoms): 247 s on 32 vCPUs (AMD EPYC).", "r²SCAN Fermi sheets at 295 K, with their orbits in a magnetic field, in our DFT code (5 atoms): 120 s on 16 vCPUs (Intel Xeon).", "r²SCAN Fermi sheets at 0 K, with their orbits in a magnetic field, in our DFT code, 2 runs (5 atoms): 30 to 31 s each on 16 vCPUs (AMD EPYC, Intel Xeon).", "PBEsol Fermi sheets at 295 K, with their orbits in a magnetic field, in our DFT code (5 atoms): 142 s on 16 vCPUs (Intel Xeon).", "LAK Fermi sheets at 295 K, with their orbits in a magnetic field, in our DFT code (5 atoms): 111 s on 16 vCPUs (Intel Xeon).", "HSE06 Fermi sheets at 295 K, with their orbits in a magnetic field, in our DFT code (5 atoms): 128 s on 16 vCPUs (Intel Xeon).", "r²SCAN phonons and their Hall coefficient, in our DFT code (5 atoms): 768 s on 32 vCPUs (AMD EPYC)."]}